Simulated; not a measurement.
{"material": "amorphous SiO₂/largely crystalline HfO₂ with an oxide layer of 50% La and 50% Lu", "family": "dipole layers between amorphous silica and largely crystalline hafnia", "design": {"dopant": "La", "codopant": "Lu", "share": 50}, "added_cations_1e14_per_cm2": {"La": 3.63, "Lu": 3.63}, "method": "Learned potentials made this structure. NEP89 quenched the two films, and PET-MAD relaxed them, and then, with every mass set to 25 u, melted the middle of the stack at 5000 K, held it at 3200 K for 4.5 ps, cooled it to 1400 K in 9 ps and then to 100 K, and relaxed it. r²SCAN at 500 eV (PAW, Γ point, dipole correction) then relaxed it for up to 12 steps, towards 0.12 eV/Å. Atoms tagged 0 stayed where the potentials put them, and those tagged 2 moved as one body. The undoped stacks' and crystalline oxides' values were calculated beforehand in the DFT code, with the same PAW files. A threshold shift is the vacuum step of a blank, which is the same stack with a layer of HfO₂, less this stack's.", "check_against_measurements": "This method missed its check: for six elements, differences between mean shifts were 0.32 V off, where 0.25 was allowed and predicting no change gives 0.44. That supports a large change's direction, and not its size. The other quantities are unchecked. No measured shift was compared for Lu.", "limits": "There is no silicon channel, gate metal or fixed charge, and the layer was put at the interface by hand. The potentials have no explicit long-range electrostatics. PET-MAD's energies favour large dipoles more than r²SCAN's do, so it probably exaggerates differences between layers. The slab's free faces can set its gap. The melt's height is fixed by an assumed volume for each oxide, which the added thickness mostly repeats.", "note": "This is one small glass. Its step scatters from glass to glass by 0.6 to 1.2 V, depending on the layer, so only the mean of many is a prediction. A state's shares are as the DFT code divides it among the atoms, and another division would give other shares.", "zero_of_the_shifts": "The blank only adds HfO₂ to HfO₂, which should shift nothing, yet its vacuum step lies 0.26 ± 0.05 V from that of the stack with no layer, for an unknown cause. So the zero of these shifts is unsure by about that much, and those from the blank were mostly more negative than the measured ones.", "threshold_shift_of_all_cells_V": {"mean": -0.413, "standard_error": 0.068, "cells": 128, "mean_from_the_stack_with_no_layer": -0.148}, "r2SCAN": {"vacuum_step_hafnia_less_silica_eV": -1.305, "slab_gap_eV": 3.874, "highest_filled_state_shares": {"O": 0.91, "Si": 0.0, "Hf": 0.02, "Lu": 0.06, "La": 0.01}, "lowest_empty_state_shares": {"O": 0.39, "Si": 0.0, "Hf": 0.6, "Lu": 0.0, "La": 0.0}, "threshold_shift_V": -0.303, "largest_force_left_eV_per_angstrom": 0.107, "dopants": {"La": {"effective_coordination_number": 4.97, "oxygen_bond_angstrom": 2.447, "share_of_its_oxygens_on_Si": 0.71, "share_of_its_oxygens_on_Hf": 0.24}, "Lu": {"effective_coordination_number": 4.7, "oxygen_bond_angstrom": 2.186, "share_of_its_oxygens_on_Si": 0.65, "share_of_its_oxygens_on_Hf": 0.35}}, "Si_O_Si_bridges": 39, "oxygens_on_one_Si": 18, "O_O_bonds": 0}, "structure_from_the_learned_potentials": {"cell_angstrom": [10.5, 10.5, 29.0], "elements": "O O O Si O Si O Si O O O Si Si O Si O Si O O Si O O O Si Si O O O Si Si O Si O Si O Si O Si O Si O O Si O Si O O O O Si O O O O O O O O O O Si O Si O Si O O O O O Si O Hf Hf O Hf O O O O O O Hf O Hf Hf O Hf O Hf O O O O O Hf Hf Hf O O Hf O Hf O O O O Hf Hf O O O Hf O O O Hf O O Hf O O O Hf O O O O O O Hf O Hf O O O Hf O O Hf O O Hf O O Lu O O O Lu O O O Lu O La O La O La O La O Lu", "tags": "11101001101000111110100100000011100101010110010010110101001111001000111022211212212212111122111211121212112121212212112221222121211121221212122111111111111111111111", "positions_angstrom": [[2.95, 5.588, 9.939], [2.94, 1.098, 12.037], [4.558, 0.412, 9.819], [3.048, 6.274, 8.392], [6.037, 6.275, 10.016], [3.704, 4.766, 5.927], [3.866, 1.414, 7.438], [3.195, 0.158, 10.801], [10.268, 4.212, 16.642], [5.513, 8.206, 5.312], [6.49, 4.256, 11.78], [8.765, 9.824, 6.245], [5.03, 0.634, 8.254], [2.208, 0.648, 5.489], [10.324, 4.622, 15.036], [5.202, 9.182, 13.33], [5.716, 7.497, 8.965], [3.434, 6.903, 12.822], [0.144, 2.026, 10.903], [8.962, 6.721, 6.436], [3.991, 3.702, 11.939], [8.94, 5.704, 7.716], [10.147, 10.12, 5.401], [5.094, 2.862, 15.392], [7.987, 1.631, 8.232], [7.657, 6.452, 5.466], [0.04, 3.918, 8.873], [5.44, 9.821, 7.363], [5.764, 9.775, 5.756], [8.961, 4.293, 8.512], [9.991, 3.142, 14.378], [3.76, 8.494, 12.925], [2.067, 0.043, 9.702], [3.611, 1.467, 5.837], [2.461, 5.691, 5.324], [5.54, 3.056, 12.351], [8.666, 0.412, 7.435], [9.562, 0.842, 10.586], [1.766, 6.825, 7.571], [0.981, 9.498, 9.127], [6.324, 6.992, 7.51], [7.883, 4.42, 9.694], [3.601, 4.066, 10.354], [6.371, 1.542, 8.304], [6.106, 6.777, 5.904], [10.087, 10.131, 9.688], [8.414, 3.063, 7.583], [5.112, 5.533, 5.501], [3.63, 9.159, 11.394], [1.471, 6.856, 5.962], [6.261, 8.778, 9.766], [1.136, 8.063, 9.857], [4.819, 0.511, 5.161], [3.561, 3.278, 15.073], [8.879, 8.308, 6.841], [5.071, 3.922, 9.641], [3.632, 4.993, 7.548], [3.628, 3.132, 5.515], [2.66, 8.988, 14.009], [0.751, 4.573, 11.407], [9.457, 10.003, 13.273], [5.851, 3.033, 13.945], [1.202, 9.896, 5.907], [1.726, 8.403, 5.427], [6.395, 4.733, 10.241], [1.096, 9.805, 7.511], [4.09, 7.516, 8.591], [7.354, 10.024, 5.428], [8.37, 1.567, 9.796], [2.366, 3.102, 9.913], [0.784, 3.428, 10.275], [10.402, 6.494, 5.694], [4.111, 9.514, 23.405], [9.368, 9.509, 23.418], [5.258, 0.761, 23.839], [3.202, 9.493, 19.608], [1.874, 2.561, 18.174], [0.331, 2.509, 22.021], [2.593, 0.704, 15.367], [5.583, 6.013, 22.02], [5.254, 4.264, 23.835], [1.356, 5.023, 14.571], [4.107, 6.01, 23.405], [8.114, 2.509, 21.835], [5.763, 0.823, 18.274], [1.449, 0.761, 22.303], [9.168, 7.473, 19.126], [0.442, 7.989, 18.36], [9.236, 4.561, 19.433], [7.883, 6.054, 19.724], [0.334, 9.511, 22.022], [8.109, 6.013, 21.834], [1.856, 9.534, 18.017], [7.37, 2.218, 17.895], [4.656, 2.538, 18.286], [1.444, 7.76, 22.299], [5.392, 4.44, 18.264], [3.194, 2.511, 19.736], [4.532, 9.838, 17.607], [2.818, 0.766, 23.778], [0.719, 0.807, 18.333], [0.011, 7.755, 23.833], [2.936, 6.069, 19.584], [5.253, 7.761, 23.836], [10.466, 8.176, 16.419], [6.804, 4.197, 20.076], [8.072, 0.761, 23.796], [5.592, 7.907, 17.468], [4.108, 2.51, 23.407], [7.177, 0.792, 20.098], [2.856, 6.007, 21.816], [9.96, 8.453, 13.269], [1.445, 4.259, 22.3], [2.862, 9.522, 21.818], [4.126, 4.398, 19.915], [5.589, 9.514, 22.026], [8.159, 2.655, 19.669], [6.93, 7.807, 20.285], [2.814, 4.262, 23.774], [9.366, 2.507, 23.417], [0.329, 6.008, 22.017], [4.176, 7.744, 19.35], [8.068, 7.762, 23.791], [6.699, 4.262, 22.317], [0.01, 4.258, 23.835], [6.961, 9.558, 18.127], [2.861, 2.509, 21.817], [1.657, 4.242, 20.183], [2.814, 7.763, 23.768], [4.381, 0.654, 19.852], [8.126, 9.362, 19.7], [6.566, 6.133, 18.231], [9.363, 6.007, 23.416], [9.959, 9.85, 19.072], [8.068, 4.26, 23.791], [8.118, 9.519, 21.835], [0.459, 4.102, 18.491], [0.015, 0.758, 23.838], [1.262, 6.067, 18.297], [6.703, 0.762, 22.32], [4.21, 7.83, 16.014], [5.588, 2.511, 22.027], [6.698, 7.762, 22.317], [10.385, 0.727, 16.519], [9.276, 5.786, 14.717], [8.759, 7.741, 15.165], [9.974, 2.221, 19.048], [1.697, 7.86, 20.135], [0.213, 0.44, 13.695], [1.082, 9.769, 15.284], [8.358, 10.103, 14.468], [6.911, 7.813, 16.067], [3.885, 5.646, 17.72], [4.306, 10.004, 15.375], [1.821, 0.756, 20.142], [1.842, 2.304, 13.714], [5.87, 1.589, 11.824], [8.613, 1.76, 15.638], [5.66, 4.102, 16.278], [1.269, 6.774, 11.749], [8.802, 0.123, 11.875], [3.464, 5.737, 15.286], [5.536, 1.356, 15.955], [6.057, 10.062, 11.447]]}, "structure_after_r2SCAN": {"cell_angstrom": [10.5, 10.5, 29.0], "elements": "O O O Si O Si O Si O O O Si Si O Si O Si O O Si O O O Si Si O O O Si Si O Si O Si O Si O Si O Si O O Si O Si O O O O Si O O O O O O O O O O Si O Si O Si O O O O O Si O Hf Hf O Hf O O O O O O Hf O Hf Hf O Hf O Hf O O O O O Hf Hf Hf O O Hf O Hf O O O O Hf Hf O O O Hf O O O Hf O O Hf O O O Hf O O O O O O Hf O Hf O O O Hf O O Hf O O Hf O O Lu O O O Lu O O O Lu O La O La O La O La O Lu", "tags": "11101001101000111110100100000011100101010110010010110101001111001000111022211212212212111122111211121212112121212212112221222121211121221212122111111111111111111111", "positions_angstrom": [[2.988, 5.605, 9.929], [3.118, 1.088, 11.97], [4.597, 0.344, 9.805], [3.048, 6.274, 8.392], [6.082, 6.371, 10.004], [3.704, 4.766, 5.927], [3.866, 1.414, 7.438], [3.228, 0.093, 10.758], [10.696, 4.656, 16.312], [5.513, 8.206, 5.312], [6.486, 4.451, 11.776], [8.765, 9.824, 6.245], [5.03, 0.634, 8.254], [2.208, 0.648, 5.489], [10.589, 4.947, 14.696], [5.347, 9.413, 12.986], [5.72, 7.552, 8.936], [3.794, 6.959, 12.793], [0.23, 2.048, 10.812], [8.962, 6.721, 6.436], [4.022, 3.712, 11.853], [8.94, 5.704, 7.716], [10.147, 10.12, 5.401], [5.239, 3.113, 15.259], [7.987, 1.631, 8.232], [7.657, 6.452, 5.466], [0.04, 3.918, 8.873], [5.44, 9.821, 7.363], [5.764, 9.775, 5.756], [8.961, 4.293, 8.512], [10.284, 3.425, 14.143], [3.942, 8.571, 12.776], [2.077, 0.079, 9.669], [3.611, 1.467, 5.837], [2.461, 5.691, 5.324], [5.613, 3.152, 12.211], [8.666, 0.412, 7.435], [9.642, 0.894, 10.506], [1.766, 6.825, 7.571], [1.008, 9.496, 9.119], [6.324, 6.992, 7.51], [7.91, 4.447, 9.708], [3.649, 4.086, 10.268], [6.371, 1.542, 8.304], [6.106, 6.777, 5.904], [10.105, 10.148, 9.644], [8.414, 3.063, 7.583], [5.112, 5.533, 5.501], [3.39, 9.039, 11.302], [1.471, 6.856, 5.962], [6.32, 8.842, 9.683], [1.129, 8.065, 9.832], [4.819, 0.511, 5.161], [3.716, 3.587, 14.97], [8.879, 8.308, 6.841], [5.136, 3.996, 9.591], [3.632, 4.993, 7.548], [3.628, 3.132, 5.515], [2.908, 9.037, 13.94], [0.916, 4.544, 11.378], [9.655, 10.194, 13.148], [5.915, 2.99, 13.78], [1.202, 9.896, 5.907], [1.726, 8.403, 5.427], [6.43, 4.837, 10.214], [1.096, 9.805, 7.511], [4.09, 7.516, 8.591], [7.354, 10.024, 5.428], [8.386, 1.579, 9.784], [2.436, 3.118, 9.787], [0.87, 3.451, 10.21], [10.402, 6.494, 5.694], [4.478, 9.917, 23.085], [9.735, 9.912, 23.097], [5.625, 1.164, 23.519], [3.548, 9.874, 19.27], [2.213, 2.948, 17.846], [0.699, 2.912, 21.701], [2.876, 0.934, 15.087], [5.951, 6.416, 21.7], [5.621, 4.667, 23.514], [1.54, 5.47, 14.112], [4.474, 6.413, 23.085], [8.481, 2.912, 21.514], [6.064, 1.18, 18.019], [1.816, 1.164, 21.983], [9.508, 7.871, 18.834], [0.789, 8.362, 18.088], [9.577, 4.951, 19.075], [8.245, 6.443, 19.414], [0.702, 9.914, 21.702], [8.476, 6.416, 21.514], [2.168, 9.903, 17.672], [7.664, 2.642, 17.607], [4.97, 2.912, 18.014], [1.811, 8.163, 21.979], [5.769, 4.78, 17.994], [3.517, 2.9, 19.424], [4.817, 10.15, 17.439], [3.185, 1.169, 23.458], [1.059, 1.192, 18.006], [0.378, 8.158, 23.512], [3.305, 6.439, 19.292], [5.621, 8.164, 23.516], [10.756, 8.442, 16.166], [7.164, 4.587, 19.782], [8.439, 1.164, 23.476], [5.928, 8.237, 17.268], [4.476, 2.913, 23.087], [7.528, 1.187, 19.792], [3.224, 6.41, 21.496], [10.172, 8.659, 13.12], [1.812, 4.662, 21.98], [3.23, 9.925, 21.497], [4.493, 4.768, 19.641], [5.956, 9.917, 21.706], [8.514, 3.05, 19.352], [7.271, 8.201, 19.953], [3.182, 4.665, 23.453], [9.733, 2.91, 23.097], [0.696, 6.411, 21.697], [4.531, 8.107, 19.136], [8.436, 8.165, 23.47], [7.066, 4.665, 21.996], [0.378, 4.661, 23.515], [7.296, 9.957, 17.819], [3.229, 2.912, 21.496], [2.006, 4.627, 19.864], [3.182, 8.166, 23.448], [4.714, 1.045, 19.594], [8.473, 9.758, 19.381], [6.949, 6.467, 17.92], [9.73, 6.41, 23.096], [10.305, 10.242, 18.769], [8.435, 4.663, 23.47], [8.485, 9.922, 21.515], [0.814, 4.491, 18.165], [0.382, 1.161, 23.517], [1.644, 6.45, 17.991], [7.071, 1.165, 22.0], [4.527, 8.147, 15.845], [5.955, 2.914, 21.706], [7.066, 8.165, 21.997], [10.691, 1.085, 16.218], [9.44, 6.01, 14.387], [9.026, 7.963, 14.968], [10.312, 2.613, 18.701], [2.046, 8.259, 19.824], [0.42, 0.656, 13.427], [1.34, 10.023, 15.043], [8.618, 10.324, 14.385], [7.17, 8.165, 15.81], [4.292, 6.028, 17.482], [4.572, 10.24, 15.149], [2.16, 1.143, 19.812], [2.086, 2.553, 13.473], [6.044, 1.781, 11.55], [8.866, 2.055, 15.38], [5.932, 4.387, 15.989], [1.444, 6.801, 11.767], [8.844, 0.218, 11.798], [3.672, 6.074, 15.109], [5.708, 1.624, 15.856], [6.41, 10.274, 11.254]]}, "run_times": ["melt and quench of 2 cells with the learned potential PET-MAD, 64 runs (164 atoms): 2,017 to 5,329 s each on 4 vCPUs (AMD EPYC, Intel Xeon).", "r²SCAN relaxation, 128 runs (164 atoms): 129 to 757 s each on 16 vCPUs (AMD EPYC, Intel Xeon).", "HSE06 single point, 4 runs (164 atoms): 446 to 732 s each on 16 vCPUs (AMD EPYC, Intel Xeon)."]}